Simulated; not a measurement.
{"formula": "TeSe3O9", "space_group": "Cc", "property": "large polarons", "method": {"name": "r²SCAN, by Fröhlich's model and Feynman's solution of it, from the band masses, the Born charges and the vibrations at Γ", "program": "dft", "known_error": "In our tests on six simple semiconductors and halides, the electrons' coupling lay within 20% of the value that follows from measurements in five (listed by Devreese, arXiv:cond-mat/0004497) and was half of it in CuCl (whose measured phonon we took from memory), and holes, edges of d or f bands and compounds of Pb, Bi or Po weren't tested."}, "notes": ["Spin–orbit coupling is left out. Where an edge is made of the levels of Te or Se, other than s levels, it can change that carrier's mass severalfold, and the other values change with the mass.", "Masses are in electron masses, at the polar phonons' energy from each band edge, and α is the Fröhlich coupling. The model leaves out short-range forces, which can trap a carrier whatever its α.", "Here k is in the reciprocal vectors of the cell that is given.", "The remaining notes are on the crystal's structure and ground state.", "The gap in r²SCAN is typically 20 to 30% too narrow, by our tests."], "caution": "Some of these results are doubtful; see the notes after them.", "values": {"electron_frohlich_coupling": 5.02, "electron_polaron_binding_meV": 288, "electron_polaron_mass_m_e": 12, "hole_frohlich_coupling": 9.73, "hole_polaron_binding_meV": null, "hole_polaron_mass_m_e": null, "mean_longitudinal_polar_phonon_meV": 53}, "structure": {"cell": {"a": 12.935, "b": 8.326, "c": 10.275, "beta": 135.71}, "sites": [["Te", "4a", 0, -0.0566, 0], ["Se", "4a", 0.074, 0.2531, 0.8427], ["Se", "4a", 0.1565, 0.2922, 0.2462], ["Se", "4a", 0.3238, 0.1433, 0.6599], ["O", "4a", 0.0299, 0.4193, 0.1717], ["O", "4a", 0.0587, 0.1014, 0.1817], ["O", "4a", 0.1019, 0.0631, 0.9497], ["O", "4a", 0.2004, 0.1573, 0.6852], ["O", "4a", 0.2494, 0.2951, 0.4947], ["O", "4a", 0.3125, 0.4926, 0.3046], ["O", "4a", 0.4665, 0.2447, 0.857], ["O", "4a", 0.4593, 0.1585, 0.3363], ["O", "4a", 0.451, 0.308, 0.1063]], "relaxed_in": "r²SCAN", "starting_structure": "a calculated one from the Alexandria database"}, "ground_state": {"method": "r²SCAN", "program": "dft", "energy_above_hull_meV_per_atom": 96, "magnetic_order": "none"}, "notes_on_the_results": {"notes": ["ε∞ is 3.91 and ε₀ is 12.8, and 1/ε∞ − 1/ε₀, as a mean over directions, is 0.176. The longitudinal polar modes that screen most lie between 20 and 102 meV. One mean stands for them only roughly.", "Electrons, at Γ: the conductivity mass is 2.9, and α uses ⟨√m⟩² = 2.8. Summed over the polar modes, α is 5.02, and with a mean phonon of 53 meV the length √(ħ/2mω) is 5.0 Å. The polaron is bound by 288 meV, and its mass is 12. So heavy a carrier, with so short a length, may really be a small polaron, which this model doesn't describe.", "Holes, at the zone-boundary point k = (1, 0, −1): the conductivity mass is 15, and α uses ⟨√m⟩² = 11. Summed over the polar modes, α is 9.73, and with a mean phonon of 54 meV the length √(ħ/2mω) is 2.5 Å. The polaron is bound by 698 meV, and its mass is 1900. With the band's anisotropy, the coupling adds to the polaron's mass, to first order, as α = 11.93 would in a round band. By direction and band, the masses run from about 4.9 to 31 or more, so one mass stands for them only roughly. The polaron's binding and mass count as no value, since so strongly coupled a carrier may well trap itself and hop, which a large polaron's model doesn't describe. Many carriers would lie further from the edge than the band was followed, so the conductivity mass and the polaron's mass are rough.", "Each band within 0.12 eV of an edge is calculated out to 0.4 Å⁻¹ from it, and interpolated smoothly between the calculated directions. The conductivity mass is from the carriers' mean squared speed in those bands, by Boltzmann's weights. Their kT is set to two fifths of the phonons' energy, so that a parabolic band's current would be carried at that energy.", "For the coupling and the range of masses, a band is taken as a parabola in each direction, which understates α and the polaron's mass where it flattens further out. Where it doesn't reach the phonons' energy, the parabola is fitted where it comes nearest to that, and is rough. In the coupling, a split-off band counts by its Boltzmann factor at 300 K, or is left out if it's over 0.04 eV away and flat in some direction. A polaron's mass is the conductivity mass times the factor that Feynman's whole solution gives for the ellipsoid that best fits its band.", "The remaining notes are on the crystal's structure and ground state.", "The crystal's relaxation moved far from the starting structure."]}, "run_times": {"this_property": ["r²SCAN DFPT Γ-point phonons, permittivity and Born charges with their ground state (26 atoms, 45 k-points, further k-points of its own for the field's response): 1.8 min on 16 vCPUs (AMD EPYC).", "r²SCAN single point with band energies, 4 runs (26 atoms, 3×3×3 k-mesh): from 11 s (bands at 15 k-points) to 43 s (bands at 105 k-points) on 16 vCPUs (AMD EPYC), summing to 99 s.", "Together these used 56 vCPU-minutes."]}}